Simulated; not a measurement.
{"formula": "Ag2CdSiS4", "space_group": "I-42m", "property": "electronic permittivity and Born charges", "method": {"name": "HSE06 perturbation theory, with the ions held, on the structure from r²SCAN", "program": "dft", "known_error": "In our tests of HSE06 on 19 crystals without moments, the electronic permittivity was typically 2% from the measured one, and at worst 35% too low."}, "notes": ["Those differ slightly, which adds to the error of any difference between the runs, and can by itself fail a check.", "The indices and the reflectance, at normal incidence, hold well below the gap and above the vibrations, and the polarisability is by Clausius and Mossotti's relation. A single permittivity is a mean over directions, and the single index and the reflectance follow from the mean electronic permittivity. The principal indices are listed lowest first, and the birefringence is their spread.", "Tensors have x along a and y in the plane of a and b, and a Born tensor is that of the atom at its site's listed position, with a row for each direction of the field.", "The structure's stability wasn't tested in HSE06.", "The remaining notes are on the crystal's structure and ground state.", "r²SCAN puts Cu's and Ag's filled d levels too high, so such a compound's gap is typically 0.6 to 1.1 eV too narrow, and can close."], "caution": "Some of these results are doubtful; see the notes after them.", "structure": {"cell": {"a": 5.548, "c": 11.576}, "sites": [["Ag", "4d", 0, 0.5, 0.25], ["Cd", "2a", 0, 0, 0], ["Si", "2b", 0, 0, 0.5], ["S", "8i", 0.2173, 0.2173, 0.3884]], "relaxed_in": "r²SCAN", "starting_structure": "a calculated one, made by putting other elements into a structure from the Materials Project or the Crystallography Open Database and relaxing it with the learned potential PET-OMat"}, "values": {"electronic_permittivity": 5.44, "refractive_index": 2.33, "principal_refractive_indices": [2.324, 2.324, 2.35], "birefringence": 0.025, "reflectance_below_the_gap": 0.16, "electronic_polarisability_Å3_per_formula_unit": 25.4, "electronic_permittivity_tensor": [[5.4, 0, 0], [0, 5.4, 0], [0, 0, 5.52]], "born_charges_e": [{"site": "Ag", "mean": 1.08, "tensor": [[1.0, -0.04, 0], [0.04, 1.0, 0], [0, 0, 1.25]]}, {"site": "Cd", "mean": 2.32, "tensor": [[2.68, 0, 0], [0, 2.68, 0], [0, 0, 1.62]]}, {"site": "Si", "mean": 2.93, "tensor": [[2.96, 0, 0], [0, 2.96, 0], [0, 0, 2.85]]}, {"site": "S", "mean": -1.85, "tensor": [[-1.91, -0.66, 0.4], [-0.66, -1.91, 0.4], [0.33, 0.33, -1.74]]}]}, "ground_state": {"method": "r²SCAN", "program": "dft", "energy_above_hull_meV_per_atom": 14, "magnetic_order": "none"}, "notes_on_the_results": {"notes": ["The field's k-mesh was a little too coarse. So HSE06's response is corrected by two thirds of the change that r²SCAN shows from that mesh to a converged one, since HSE06's electronic permittivity changed by about that share in our tests. Uncorrected, the mean electronic permittivity is 5.26.", "Where the gap without exact exchange is narrow or closed, as it is here, HSE06's electronic permittivity can be far off.", "The remaining notes are on the crystal's structure and ground state.", "The crystal lies 14 meV per atom above another structure of this formula, one built by analogy with a form of Li₂CdSiS₄, in space group Pmn2_1."]}, "run_times": {"this_property": ["HSE06 single point (8 atoms, 32 k-points): 13 s on 16 vCPUs (AMD EPYC).", "HSE06 DFPT permittivity and Born charges with their ground state (8 atoms, 32 k-points): 6.8 min on 16 vCPUs (AMD EPYC).", "r²SCAN DFPT permittivity and Born charges with their ground state (8 atoms, 32 k-points): 72 s on 4 vCPUs (AMD EPYC).", "r²SCAN DFPT permittivity and Born charges with their ground state (8 atoms, 75 k-points, further k-points of its own for the field's response): 55 s on 4 vCPUs (AMD EPYC).", "Together these used 2.0 vCPU-hours."]}}